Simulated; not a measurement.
{"formula": "AgInW2O8", "space_group": "C2/c", "property": "relaxed structure and formation energy", "method": {"name": "r²SCAN", "program": "our DFT code", "known_error": "On oxides and halides in our tests, it missed measured formation enthalpies by 0.07 eV per atom and volumes by 1% on average. Its competing phases and elements may have used any of our builds. Put on one zero, their energies agreed within 0.13 meV per atom in nine of ten, but about one magnetic run in fifty ended in another state."}, "notes": ["A learned potential took the relaxation's first steps, and DFT finished it. No distortion of lower symmetry was looked for, except any that an order of spins or orbitals brings, so the crystal may be unstable against one.", "The values with spin–orbit coupling rest on a further run, with no atom moved. All the others leave it out. In our tests on six compounds, our DFT code and VASP differed by 0.01 eV per atom on average in the coupling's effect on the formation energy.", "The hull is built from a list of measured and predicted phases of these elements, in the same method. Most of those were relaxed by a learned potential and then loosely by DFT, which in a few left the potential's cell as it was.", "In our tests the cohesive energies of 22 transition metals missed by 0.4 eV per atom on average, and a compound carries its elements' errors in proportion.", "A label such as O1 counts that element's sites, in the structure's order.", "The formation energy is relative to fcc Ag, tetragonal In, bcc W and O₂ molecules.", "r²SCAN puts Cu's and Ag's filled d levels too high, so such a compound's gap is typically 0.8 to 1.5 eV too narrow, and can close."], "values": {"formation_energy_eV_per_atom": -1.983, "energy_above_hull_meV_per_atom": 0, "cohesive_energy_eV_per_atom": 5.64, "band_gap_eV": 2.21, "gap_is_direct": false, "least_direct_gap_eV": 2.27, "density_g_per_cm3": 7.96, "volume_Å3_per_atom": 12.49, "magnetic_order": "none", "formation_energy_with_spin_orbit_eV_per_atom": -1.972, "band_gap_with_spin_orbit_eV": 2.16, "least_direct_gap_with_spin_orbit_eV": 2.21, "dimensions_of_bonding": 3, "is_polar": false, "nearest_neighbours_Å": {"W–O": 1.78, "In–O": 2.13, "Ag–O": 2.28}, "neighbours": {"Ag": "6 O (2 at 2.28, 2 at 2.42 and 2 at 2.57 Å) [AgO₆ octahedron, uneven bonds, angles 68 to 116°; 2 more O at 3.07 Å]", "In": "6 O (2 at 2.13, 2 at 2.14 and 2 at 2.24 Å) [InO₆ octahedron, angles 81 to 105°]", "W": "6 O at 1.78 to 2.23 Å [WO₆ octahedron, uneven bonds, angles 71 to 105°]", "O1 and O2": "1 W at 1.78 to 1.79 Å, 1 In at 2.14 to 2.24 Å and 1 Ag at 2.42 to 2.57 Å", "O3": "2 W at 1.95 and 2.23 Å and 1 In at 2.13 Å", "O4": "2 W at 1.87 and 2.07 Å (113° apart) and 1 Ag at 2.28 Å"}, "shortest_distances_of_other_pairs_Å": {"W–W": 3.29, "Ag–In": 3.38, "Ag–W": 3.6, "In–W": 3.65}, "lowest_mixture_of_other_formulas": [{"formula": "Ag2W2O7", "space_group": "P-1", "share_of_atoms": 0.458, "formation_energy_eV_per_atom": -1.746, "structure_is_from": "the Materials Project"}, {"formula": "In2WO6", "space_group": "Pbcn", "share_of_atoms": 0.375, "formation_energy_eV_per_atom": -2.057, "structure_is_by_analogy": true}, {"formula": "WO3", "space_group": "Pbcn", "share_of_atoms": 0.167, "formation_energy_eV_per_atom": -2.313, "structure_is_from": "the Materials Project"}], "energy_above_that_mixture_meV_per_atom": -26}, "measured": ["Measured on AgIn(WO4)2 (phase not stated): band gap 3.12 eV.", "Measured on InAg(WO4)2 (P2/c): band gap 3.12 eV (nanostructure, UV-vis diffuse reflectance).", "Measured on InAgW2O8 (P2/c): volume 12.95 Å³/atom (diffraction)."], "structure": {"cell": {"a": 10.026, "b": 11.815, "c": 5.061, "beta": 90.82}, "sites": [["Ag", "4e", 0, 0.1438, 0.25], ["In", "4e", 0, 0.667, 0.25], ["W", "8f", 0.2455, 0.4113, 0.2579], ["O", "8f", 0.1208, 0.3241, 0.1016], ["O", "8f", 0.1352, 0.1914, 0.6336], ["O", "8f", 0.14, 0.4428, 0.5694], ["O", "8f", 0.1594, 0.0412, 0.0385]], "relaxed_in": "r²SCAN", "before_relaxation": {"source": "a guess, made by putting other elements into another crystal's structure, and relaxing or resizing it with learned potentials", "space_group": "C2/c", "cell": {"a": 10.004, "b": 11.821, "c": 5.074, "beta": 90.69}, "sites": [["Ag", "4e", 0, 0.1443, 0.25], ["In", "4e", 0, 0.6673, 0.25], ["W", "8f", 0.2459, 0.412, 0.2569], ["O", "8f", 0.1207, 0.325, 0.1021], ["O", "8f", 0.1351, 0.1912, 0.6361], ["O", "8f", 0.1404, 0.4424, 0.5683], ["O", "8f", 0.1596, 0.0417, 0.0428]]}}, "notes_on_the_results": {"notes": ["Through its 6 O, Ag shares edges with 2 In, and corners with 8 W. Through its 6 O, In shares edges with 2 Ag, and corners with 8 W. Through its 6 O, W shares edges with 2 W, and corners with 4 Ag and 4 In.", "Another structure of this formula, one from the Materials Project in space group P2/c, lies 3 meV per atom above the crystal, which counts as a tie, and has nearly the same volume.", "The relaxed crystal is itself among the listed phases, one built by analogy with a form of CuInW₂O₈.", "No moments survive from a start with parallel spins.", "The band gap is indirect, from a point near k = (0.71, 0.02, −0.5) to a point near k = (0.79, 0.01, 0.28). At their nearest, the two edges' k-points lie 0.28 Å⁻¹ apart. The least direct gap lies at a point near k = (0.79, 0.01, 0.32). Here k is in the reciprocal axes of the conventional cell."]}, "run_times": {"relaxation_and_ground_state": ["The learned potential PET-MAD, first guess at the structure, which DFT may not use (24 atoms): 11 s on 4 vCPUs (Intel Xeon).", "Our DFT code, r²SCAN single point, 2 runs (24 atoms): 11 s (24 k-points) and 21 s (30 k-points, spin-polarised) on 4 vCPUs (AMD EPYC).", "Our DFT code, r²SCAN single point (24 atoms, 128 k-points): 11 s on 16 vCPUs (AMD EPYC).", "Our DFT code, r²SCAN relaxation (24 atoms, 30 k-points, 5 steps): 10 s on 16 vCPUs (AMD EPYC).", "Our DFT code, r²SCAN single point with band energies, 3 runs (24 atoms, 30 k-points): from 9 s (bands at 51 k-points) to 15 s (bands at 83 k-points) on 16 vCPUs (AMD EPYC), summing to 35 s.", "Our DFT code, r²SCAN+SOC single point with band energies (24 atoms, 24 k-points, bands at 14 k-points): 16 s on 16 vCPUs (AMD EPYC).", "Together these used 22 vCPU-minutes."]}}